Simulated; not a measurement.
{"formula": "La3Ag4In4", "space_group": "Immm", "property": "electric field gradients and quadrupole couplings", "method": {"name": "r²SCAN", "program": "dft", "known_error": "In our tests on 74 crystals, none a known magnet or with a U, 83 quadrupole couplings lay typically 10% from the measured ones, but small ones can be far off, and in four salts with nearly degenerate d orbitals Fe's Mössbauer splittings were mostly 1.6 to 3 times too large."}, "notes": ["The gradients are for atoms at rest. Vzz is the tensor's principal value of largest size. A coupling is the size of eQVzz/h, for the isotope's tabulated quadrupole moment Q (Stone, IAEA, INDC(NDS)-0833, 2021). A site's number counts its element's sites in the structure's order.", "Spin–orbit coupling is left out, which can move the gradients at and beside In. In our tests it moved some heavy elements' by next to nothing, and Bi's in Bi₂Se₃ by over half.", "The gradients are those of the magnetic state, whose order, uneven filling of the orbitals or slight distortion can give a site a gradient or an asymmetry that the structure's symmetry forbids. Where it makes a site's atoms differ, the largest is given. An NQR line leaves out the hyperfine field of that order, which would split it."], "caution": "Some of these results are doubtful; see the notes after them.", "values": {"sites": {"La1": {"Vzz_1e21_V_per_m2": 5.79, "asymmetry": 0.42, "isotope": "139La", "quadrupole_coupling_size_MHz": 28.8, "highest_NQR_line_MHz": 6.06}, "La2": {"Vzz_1e21_V_per_m2": -4.46, "asymmetry": 0.71, "isotope": "139La", "quadrupole_coupling_size_MHz": 22.2, "highest_NQR_line_MHz": 4.5}, "Ag1": {"Vzz_1e21_V_per_m2": -8.23, "asymmetry": 0.24}, "Ag2": {"Vzz_1e21_V_per_m2": -2.65, "asymmetry": 0.14}, "In": {"Vzz_1e21_V_per_m2": 5.83, "asymmetry": 0.81, "Vzz_axis": "at 50° to its shortest bond (to Ag)", "isotope": "115In", "quadrupole_coupling_size_MHz": 109, "highest_NQR_line_MHz": 17.1}}}, "structure": {"cell": {"a": 4.67, "b": 7.562, "c": 15.762}, "sites": [["La", "2a", 0, 0, 0], ["La", "4j", 0.5, 0, 0.3734], ["Ag", "4h", 0, 0.1888, 0.5], ["Ag", "4i", 0, 0, 0.2157], ["In", "8l", 0, 0.303, 0.3302]], "relaxed_in": "r²SCAN", "starting_structure": "a calculated one from the Alexandria database"}, "ground_state": {"method": "r²SCAN", "program": "dft", "energy_above_hull_meV_per_atom": 74, "magnetic_order": "ferromagnetic", "kind_of_order_is_decided_in_this_method": false}, "notes_on_the_results": {"notes": ["By Löwdin's projections, In's p orbital along the axis of Vzz holds 0.76 electrons, and the two across it 0.83 each on average. These counts move charge from anions to cations, so they compare only between sites with like neighbours, and to about 0.03 electron. In our tests an imbalance of under 0.2 electron followed the gradient poorly.", "At La1, La2, Ag1 and Ag2, a coarser mesh of k-points may change the gradient by up to a quarter, or by 0.04 × 10²¹ V/m² where it is small.", "Where the asymmetry is near 1, Vzz's sign and axis say little.", "The remaining notes are on the crystal's structure and ground state.", "The magnetic order is undecided, since the lowest states are too close to rank with confidence. DFT often gives a metal weak moments that the real one lacks, so this one's may not be real."]}, "run_times": {"this_property": ["r²SCAN single point with electric field gradients, 2 runs (11 atoms, spin-polarised): 48 s (384 k-points) and 83 s (784 k-points) on 16 vCPUs (AMD EPYC).", "r²SCAN single point (11 atoms, 384 k-points, spin-polarised): 68 s on 16 vCPUs (AMD EPYC).", "Together these used 53 vCPU-minutes."]}}